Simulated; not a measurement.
{"formula": "CsBePO4", "space_group": "Pnma", "property": "relaxed structure and formation energy", "method": {"name": "r²SCAN", "program": "dft", "known_error": "On oxides and halides in our tests, it missed measured formation enthalpies by 0.07 eV per atom and volumes by 1% on average. Its competing phases and elements may have used any of our builds. Put on one zero, their energies agreed within 0.13 meV per atom in nine of ten, but about one magnetic run in fifty ended in another state."}, "notes": ["A learned potential took the relaxation's first steps, and DFT finished it. No distortion of lower symmetry was looked for, except any that an order of spins or orbitals brings, so the crystal may be unstable against one.", "The hull is built from a list of measured and predicted phases of these elements, in the same method. Most of those were relaxed by a learned potential and then loosely by DFT, which in a few left the potential's cell as it was.", "A label such as O1 counts that element's sites, in the structure's order.", "The formation energy is relative to bcc Cs, hcp Be, black P (measured enthalpies usually start from red P or else from white P, which lies higher) and O₂ molecules.", "Our list of phases has no other structure of this formula, so none was compared.", "The gap in r²SCAN is typically 20 to 30% too narrow, by our tests."], "values": {"formation_energy_eV_per_atom": -2.694, "energy_above_hull_meV_per_atom": 0, "cohesive_energy_eV_per_atom": 5.44, "band_gap_eV": 6.06, "gap_is_direct": true, "least_direct_gap_eV": 6.06, "density_g_per_cm3": 3.96, "volume_Å3_per_atom": 14.19, "magnetic_order": "none", "dimensions_of_bonding": 3, "is_polar": false, "nearest_neighbours_Å": {"P–O": 1.52, "Be–O": 1.61, "Cs–O": 3.14}, "neighbours": {"Cs": "13 O at 3.14 to 3.56 Å and 2 Be at 3.51 Å [2 more O at 3.69 Å]", "Be": "4 O (1 at 1.61 and 3 at 1.63 Å) [BeO₄ tetrahedron]", "P": "4 O (1 at 1.52, 1 at 1.53 and 2 at 1.54 Å)", "O1": "1 P at 1.52 Å, 1 Be at 1.61 Å and 3 Cs (2 at 3.15 and 1 at 3.54 Å)", "O2": "1 P at 1.53 Å, 1 Be at 1.63 Å and 4 Cs (2 at 3.31 and 2 at 3.49 Å)", "O3": "1 P at 1.54 Å, 1 Be at 1.63 Å and 3 Cs (1 at 3.14, 1 at 3.16 and 1 at 3.56 Å)"}, "shortest_distances_of_other_pairs_Å": {"Cs–P": 3.62}, "lowest_mixture_of_other_formulas": [{"formula": "Cs5P3O10", "space_group": "C2/c", "share_of_atoms": 0.429, "formation_energy_eV_per_atom": -2.429, "structure_is_by_analogy": true}, {"formula": "CsBe2P3O10", "space_group": "C2/c", "share_of_atoms": 0.381, "formation_energy_eV_per_atom": -2.628, "structure_is_by_analogy": true}, {"formula": "BeO", "space_group": "P6_3mc", "share_of_atoms": 0.191, "formation_energy_eV_per_atom": -2.978, "structure_is_from": "the Materials Project"}], "energy_above_that_mixture_meV_per_atom": -85}, "measured": ["Measured at an unlisted temperature: a = 8.713 Å, b = 5.147 Å and c = 8.836 Å (Masse and Durif, Journal of Solid State Chemistry, 1988; COD 1007183). The relaxed volume is 0.3% larger. In the measured cell, the relaxed fractional coordinates put every atom within 0.03 Å of its measured place.", "Measured: volume 14.15 Å³/atom (diffraction)."], "structure": {"cell": {"a": 8.682, "b": 5.152, "c": 8.885}, "sites": [["Cs", "4c", 0.0069, 0.25, 0.1992], ["Be", "4c", 0.3243, 0.25, 0.911], ["P", "4c", 0.1841, 0.25, 0.583], ["O", "4c", 0.0093, 0.25, 0.5972], ["O", "4c", 0.2572, 0.25, 0.7394], ["O", "8d", 0.2394, 0.0077, 0.4973]], "relaxed_in": "r²SCAN", "before_relaxation": {"source": "a measured one from the Crystallography Open Database", "space_group": "Pnma", "cell": {"a": 8.713, "b": 5.147, "c": 8.836}, "sites": [["Cs", "4c", 0.0064, 0.25, 0.1961], ["Be", "4c", 0.326, 0.25, 0.91], ["P", "4c", 0.1829, 0.25, 0.5839], ["O", "4c", 0.0105, 0.25, 0.6], ["O", "4c", 0.257, 0.25, 0.739], ["O", "8d", 0.2367, 0.009, 0.4978]]}}, "notes_on_the_results": {"notes": ["Through its 4 O, Be shares corners with 4 P. Through its 4 O, P shares corners with 4 Be. That count leaves out Cs.", "The relaxed crystal is itself among the listed phases, one from the Materials Project, and the Materials Project or the COD lists a sample in its space group.", "No moments survive from a start with parallel spins.", "The band gap is direct, at Γ."]}, "run_times": {"relaxation_and_ground_state": ["The learned potential PET-MAD, first guess at the structure, which DFT may not use (28 atoms): 14 s on 4 vCPUs (Intel Xeon).", "r²SCAN single point (28 atoms, 24 k-points, spin-polarised): 23 s on 4 vCPUs (AMD EPYC).", "r²SCAN single point (28 atoms, 90 k-points): 11 s on 16 vCPUs (AMD EPYC).", "r²SCAN relaxation (28 atoms, 24 k-points, 6 steps): 14 s on 16 vCPUs (AMD EPYC).", "r²SCAN single point with band energies (28 atoms, 24 k-points, bands at 35 k-points): 10 s on 16 vCPUs (AMD EPYC).", "r²SCAN single point with band energies (28 atoms, 24 k-points, bands at 4 k-points): 15 s on 4 vCPUs (AMD EPYC).", "Together these used 13 vCPU-minutes."]}}